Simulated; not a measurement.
{"step": "SiF2* → SiF* + F*", "face": "C54-TiSi₂(131)", "about": "Part of a network of reactions for the thermal atomic layer deposition of TiSi2 on itself. The slab was cut from the crystal at rev-vdW-DF2's lattice (a = 4.805, b = 8.267, c = 8.541 Å), and is 7.5 Å thick, with its lowest 50% of atoms held and Si and Ti outermost. In rev-vdW-DF2 its surface energy is 10% above that of the lowest face that was tried, (111), at chemical potentials midway between those of the film's equilibria with its two neighbouring solids. In rev-vdW-DF2's tests of this slab with Cl, CO and an adatom, a finer k-mesh than the energies' moved an energy of adsorption by up to 0.01 eV (0.8%), a wider cell (where the site was the same) by 0.008 eV (0.5%), and more held layers by 0.01 eV (0.7%), where the percentages are of those energies' mean size. By rev-vdW-DF2's static energies this ending would take up more Si even at the film's Si-poor limit, so a lone fragment here binds to a face that would probably be partly covered. The film is taken to be this form of the crystal, though it may grow in another, or be amorphous.", "method": "Plane-wave PAW DFT in our DFT code. rev-vdW-DF2 made the structures and vibrations, from starts that learned potentials proposed, and r²SCAN+rVV10, optB88-vdW and RPBE are single points on those structures. optB88-vdW is close kin to rev-vdW-DF2, so their agreement shows little, and RPBE has no dispersion, so it binds large fragments too weakly. A star marks what is adsorbed. Each fragment is alone in its cell on a clean face, where a film that grows is crowded and rough. Energies are electronic, with no zero-point energy unless they say so. The slab is Ti24Si48, with its lowest 36 atoms held, in a cell of 1.11 nm² by 25 Å, with a dipole correction. Its k-mesh is 2×2 shifted for structures and 3×3 shifted for energies, which are extrapolated from a Gaussian smearing of 0.2 eV. Each energy had a search for lower electronic states. rev-vdW-DF2's also tested for a magnet, and the other methods have spin only where it found one. Wavenumbers are with the slab held still, so by the reduced mass the stretch of a bond to one of its atoms is too low, by up to about half where that atom is much the lighter. Reactants and products are each at their lowest found, and apart, from runs that aren't among those timed here. Free molecules and solids were relaxed in rev-vdW-DF2 too, in cells and meshes of their own, and each method has one cutoff for them and the slab. Atoms count as bonded within 1.22 times the sum of their covalent radii plus 0.1 Å, and hollows of different stacking aren't told apart.", "search": "The learned potential PET-MAD began 18 scans and 40 guesses with the bonds half made, and refined the lowest, which it also tried at 24 other places. Another learned potential climbed from 32 copies of the lowest tops. DFT tried 2 of the lowest paths, and a lower one may exist. Moves between sites and conformers are taken to be faster than the step. One calculator jumped between all these structures, which is the likely cause of any warning on its trajectory's energy.", "known_errors": ["Against 15 barriers of small molecules on Ru, Rh, Ir and NiAl, derived from measurements (three are those of functionals that match molecular beams, one of them RPBE), the mean absolute error was 0.41 eV (46% of the mean size) in rev-vdW-DF2, 0.50 (55%) in r²SCAN+rVV10, 0.35 (39%) in optB88-vdW and 0.16 (18%) in RPBE. On average rev-vdW-DF2 put the 7 from the gas 0.56 eV (77%) too low, the 5 splittings on the surface 0.29 eV (31%) too low and the 3 recombinations 0.28 eV (22%) too high. In rev-vdW-DF2, 29 differences between them of over 0.2 eV (0.87 on average) were 58% off, and 86% had the right sign. So rev-vdW-DF2 missed our pass mark (0.2 eV and 25%, with differences under 50% off and 85% right in sign). RPBE met it. Trends between faces are barely tested. No measured case had a halogen, a precursor or a large ligand, or was on Mo or a silicide.", "A random 162 steps were searched again on PET-MAD alone, about three times as hard and from another seed. In rev-vdW-DF2 its top was over 0.1 eV lower (about 14% of a typical barrier) in 24, and that much higher in 11. Only 10 of the lower ones were converged saddles that lead to the products, and those were at most 0.5 eV lower.", "As a test of the program alone, VASP made r²SCAN+rVV10 single points on the same structures for 1099 steps of smaller fragments without spin. Its barriers differed from our DFT code's by a mean 0.004 eV (0.6% of their mean size), and by at most 0.03."], "outcome": "The top is a saddle that was converged on DFT's forces, with a negative curvature along its mode. DFT relaxations from its two sides gave the structures before and after it. Those could stop at 0.05 eV/Å, so either may be a shelf and no true minimum.", "top_above_the_reactants_eV": {"rev-vdW-DF2": 0.05, "r²SCAN+rVV10": 0.09, "optB88-vdW": 0.04, "RPBE": 0.04, "range": "0.05 eV, of values near zero (0.05 eV without RPBE)"}, "top_above_the_free_molecule_eV": {"rev-vdW-DF2": -2.45, "r²SCAN+rVV10": -2.9, "optB88-vdW": -2.39, "RPBE": -1.93, "range": "0.97 eV, 40% of their mean size (0.51 eV without RPBE)", "signs": "agree"}, "reaction_energy_eV": {"rev-vdW-DF2": -0.36, "r²SCAN+rVV10": -0.29, "optB88-vdW": -0.37, "RPBE": -0.43, "range": "0.14 eV, 39% of their mean size (0.08 eV without RPBE)", "signs": "agree"}, "rates": {"about": "By transition-state theory, at kT/h over the highest in free energy of the top and the two sides, with no tunnelling, diffusion or count of equivalent paths. Where two fragments meet, a constant is per site, and is to be multiplied by both coverages. The adsorbate's atoms vibrate harmonically on a rigid slab, with imaginary modes and those under 50 cm⁻¹ raised to that, which understates the entropy of what is loosely bound.", "°C": [200, 300, 400], "forward": {"rev-vdW-DF2_zero_point_change_to_the_top_eV": -0.02, "rev-vdW-DF2_prefactor_over_the_top_at_300_°C_per_s": "4.5e+12", "log10_rate_constant_per_s": {"rev-vdW-DF2": [12.3, 12.4, 12.4], "r²SCAN+rVV10": [11.9, 12.0, 12.1], "optB88-vdW": [12.3, 12.4, 12.5], "RPBE": [12.4, 12.5, 12.5], "range": [0.5, 0.5, 0.4], "range_without_RPBE": [0.4, 0.4, 0.4]}}, "backward": {"rev-vdW-DF2_zero_point_change_to_the_top_eV": 0.0, "rev-vdW-DF2_prefactor_over_the_top_at_300_°C_per_s": "1.8e+12", "log10_rate_constant_per_s": {"rev-vdW-DF2": [8.0, 8.8, 9.3], "r²SCAN+rVV10": [8.3, 9.0, 9.5], "optB88-vdW": [7.8, 8.6, 9.2], "RPBE": [7.3, 8.1, 8.8], "range": [1.0, 0.9, 0.7], "range_without_RPBE": [0.5, 0.4, 0.3]}}, "from_the_gas": {"about": "Of an ideal gas that is trapped at every collision, and then either leaves or takes this step, on 15 sites a nm².", "collisions_per_site_and_s_at_10_Pa": [9900.0, 9000.0, 8300.0], "log10_chance_per_collision": {"rev-vdW-DF2": [0.0, 0.0, 0.0], "r²SCAN+rVV10": [0.0, 0.0, 0.0], "optB88-vdW": [0.0, 0.0, 0.0], "RPBE": [0.0, 0.0, 0.0], "range": [0.0, 0.0, 0.0], "range_without_RPBE": [0.0, 0.0, 0.0]}}}, "in_rev-vdW-DF2": {"apart": {"SiF2*": "F to 1 Ti; Si to 3 Si and 2 Ti", "F*": "F to 1 Ti", "SiF*": "Si to 3 Si and 2 Ti"}, "along_the_path": {"before": {"eV_against_the_top_on_the_structures_mesh": -0.04, "parting_F1–Si2_Å": 1.82, "bonded": "F to 1 Ti; Si to 3 Si and 2 Ti"}, "top": {"eV_against_the_top_on_the_structures_mesh": 0.0, "parting_F1–Si2_Å": 2.11, "bonded": "F to 1 Ti; Si to 3 Si and 2 Ti"}, "after": {"eV_against_the_top_on_the_structures_mesh": -0.23, "parting_F1–Si2_Å": 3.05, "bonded": "F to 1 Ti; Si to 3 Si and 2 Ti"}}, "at_the_top": {"bonds_to_the_slab_Å": {"F1–Ti(s)": [1.93], "Si2–Si(s)": [2.35, 2.4, 2.53], "Si2–Ti(s)": [2.8, 2.85]}, "own_bonds_Å": {"F1–Si2": 2.11, "Si2–F3": 1.61}, "bader_charge_e": -0.68, "bader_charges_e": {"F1": -0.75, "Si2": 0.92, "F3": -0.85}, "work_function_eV": {"clean": 4.38, "with_it": 4.95}, "d_band_centre_of_the_bonded_atoms_when_clean_eV": 0.95, "largest_move_of_a_slab_atom_Å": 0.18, "wavenumbers_cm-1": "158i 81 132 146 203 260 307 473 828", "structure_Å": "F1 0.00 0.00 1.89; Si2 -1.89 -0.49 1.09; F3 -2.32 -0.72 2.63; Ti(s) 0.59 0.31 0.08; Si(s) -0.82 -1.72 -0.67; Si(s) -3.81 -0.45 -0.57; Si(s) -2.08 1.56 -0.03; Ti(s) -3.03 -2.82 -0.08"}}, "notes": ["No barrier was sought between the gas and its adsorbed state."], "run_times": ["a search for a fragment's poses with the learned potential PET-MAD (75 atoms): 306 s on 16 vCPUs (Intel Xeon).", "a search for a step's saddles with the learned potential PET-MAD (75 atoms): 359 s on 16 vCPUs (Intel Xeon).", "rev-vdW-DF2 search for a saddle and its ends in our DFT code, with the learned potential PET-MAD choosing the steps (75 atoms): 1,021 s on 16 vCPUs (Intel Xeon).", "rev-vdW-DF2 relaxation of a slab in our DFT code (72 atoms): 31 s on 16 vCPUs (AMD EPYC).", "rev-vdW-DF2 single point on a slab in our DFT code, with a search for lower electronic states, 3 runs (72 to 75 atoms): 14 to 344 s each on 16 vCPUs (AMD EPYC, Intel Xeon).", "r²SCAN+rVV10 single point on a slab in our DFT code, with a search for lower electronic states, 2 runs (72 to 75 atoms): 104 to 171 s each on 16 vCPUs (AMD EPYC, Intel Xeon).", "optB88-vdW single point on a slab in our DFT code, with a search for lower electronic states, 2 runs (72 to 75 atoms): 26 to 31 s each on 16 vCPUs (AMD EPYC).", "RPBE single point on a slab in our DFT code, with a search for lower electronic states, 2 runs (72 to 75 atoms): 40 to 75 s each on 16 vCPUs (Intel Xeon).", "searches for saddles and their ends with a learned potential, and not DFT (75 atoms): 16 s on one shared H100.", "rev-vdW-DF2 force constants of an adsorbate by finite differences in our DFT code (75 atoms): 351 s on 16 vCPUs (Intel Xeon)."]}